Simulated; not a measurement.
{"formula": "Mo4BeB3", "space_group": "Pmm2", "property": "electric field gradients and quadrupole couplings", "method": {"name": "r²SCAN", "program": "dft", "known_error": "In our tests on 74 crystals, 83 quadrupole couplings of various elements lay typically 10% from the measured ones, and within 25% four times in five, though small ones can be far off."}, "notes": ["The gradients are for atoms at rest. Vzz is the tensor's principal value of largest size. A coupling is the size of eQVzz/h, for the isotope's tabulated quadrupole moment Q (Stone, IAEA, INDC(NDS)-0833, 2021). A site's number counts its element's sites in the structure's order."], "caution": "Some of these results are doubtful; see the notes after them.", "values": {"sites": {"Mo1": {"Vzz_1e21_V_per_m2": -4.01, "asymmetry": 0.14, "isotope": "95Mo", "quadrupole_coupling_size_MHz": 2.13, "highest_NQR_line_MHz": 0.637}, "Mo2": {"Vzz_1e21_V_per_m2": 1.82, "asymmetry": 0.48, "isotope": "95Mo", "quadrupole_coupling_size_MHz": 0.966, "highest_NQR_line_MHz": 0.278}, "Mo3": {"Vzz_1e21_V_per_m2": -2.62, "asymmetry": 0.25, "isotope": "95Mo", "quadrupole_coupling_size_MHz": 1.39, "highest_NQR_line_MHz": 0.413}, "Mo4": {"Vzz_1e21_V_per_m2": 3.65, "asymmetry": 0.01, "isotope": "95Mo", "quadrupole_coupling_size_MHz": 1.94, "highest_NQR_line_MHz": 0.582}, "Be": {"Vzz_1e21_V_per_m2": 0.04, "asymmetry": 0.34, "isotope": "9Be", "quadrupole_coupling_size_MHz": 0.054, "highest_NQR_line_MHz": 0.028}, "B1": {"Vzz_1e21_V_per_m2": -0.18, "asymmetry": 0.58, "Vzz_axis": "along b", "isotope": "11B", "quadrupole_coupling_size_MHz": 0.178, "highest_NQR_line_MHz": 0.094}, "B2": {"Vzz_1e21_V_per_m2": 0.1, "asymmetry": 0.96, "Vzz_axis": "along c", "isotope": "11B", "quadrupole_coupling_size_MHz": 0.103, "highest_NQR_line_MHz": 0.059}, "B3": {"Vzz_1e21_V_per_m2": -0.18, "asymmetry": 0.81, "Vzz_axis": "along b", "isotope": "11B", "quadrupole_coupling_size_MHz": 0.174, "highest_NQR_line_MHz": 0.096}}}, "structure": {"cell": {"a": 3.121, "b": 3.16, "c": 8.55}, "sites": [["Mo", "1a", 0, 0, 0], ["Mo", "1b", 0, 0.5, 0.4944], ["Mo", "1c", 0.5, 0, 0.2866], ["Mo", "1d", 0.5, 0.5, 0.7932], ["Be", "1a", 0, 0, 0.7072], ["B", "1b", 0, 0.5, 0.2024], ["B", "1c", 0.5, 0, 0.5771], ["B", "1d", 0.5, 0.5, 0.0834]], "relaxed_in": "r²SCAN", "starting_structure": "a calculated one from the Alexandria database"}, "ground_state": {"method": "r²SCAN", "program": "dft", "energy_above_hull_meV_per_atom": 9, "magnetic_order": "none"}, "notes_on_the_results": {"notes": ["By Löwdin's projections, B1's p orbital along the axis of Vzz holds 0.89 electrons, and the two across it 0.85 each on average; B2's p orbital along the axis of Vzz holds 0.89 electrons, and the two across it 0.86 each on average; B3's p orbital along the axis of Vzz holds 0.89 electrons, and the two across it 0.85 each on average. These counts move charge from anions to cations, so they compare only between sites with like neighbours, and to about 0.03 electron. In our tests an imbalance of under 0.2 electron followed the gradient poorly.", "At Mo1, Mo2, Mo3, Mo4 and Be, a coarser mesh of k-points may change the gradient by up to a quarter, or by 0.04 × 10²¹ V/m² where it is small.", "Where the asymmetry is near 1, Vzz's sign and axis say little."]}, "run_times": {"this_property": ["r²SCAN single point with electric field gradients, 2 runs (8 atoms): 7 s (2,250 k-points) and 15 s (4,522 k-points) on 16 vCPUs (AMD EPYC).", "r²SCAN single point (8 atoms, 968 k-points): 15 s on 4 vCPUs (AMD EPYC).", "Together these used 6.9 vCPU-minutes."]}}